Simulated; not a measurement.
{"formula": "Sn2SbSe", "space_group": "P4/mmm", "property": "relaxed structure and formation energy", "method": {"name": "r²SCAN+rVV10", "program": "dft"}, "notes": ["A learned potential took the relaxation's first steps, and DFT finished it. No distortion of lower symmetry was looked for, except any that an order of spins or orbitals brings, so the crystal may be unstable against one.", "The values with spin–orbit coupling rest on a further run, with no atom moved. All the others leave it out.", "The hull is built from a list of measured and predicted phases of these elements, in the same method. Most of those were relaxed by a learned potential and then loosely by DFT, which in a few left the potential's cell as it was.", "The states at the Fermi level are averaged over about 0.1 eV.", "A label such as Sn1 counts that element's sites, in the structure's order.", "The formation energy is relative to grey Sn, rhombohedral Sb and trigonal Se.", "Our list of phases has no other structure of this formula, so none was compared."], "values": {"formation_energy_eV_per_atom": -0.2, "energy_above_hull_meV_per_atom": 46, "cohesive_energy_eV_per_atom": 3.31, "band_gap_eV": 0.0, "states_at_fermi_level_per_eV_per_atom": 0.4, "unenhanced_sommerfeld_coefficient_mJ_per_K2_per_mol_of_atoms": 0.94, "density_g_per_cm3": 6.61, "volume_Å3_per_atom": 27.53, "magnetic_order": "none", "formation_energy_with_spin_orbit_eV_per_atom": -0.194, "band_gap_with_spin_orbit_eV": 0.0, "states_at_fermi_level_with_spin_orbit_per_eV_per_atom": 0.39, "dimensions_of_bonding": 3, "is_polar": false, "nearest_neighbours_Å": {"Sn–Sb": 3.01, "Sn–Se": 3.01}, "neighbours": {"Sn1": "4 Se at 3.01 Å and 2 Sb at 3.05 Å", "Sn2": "4 Sb at 3.01 Å and 2 Se at 3.05 Å", "Sb": "6 Sn (4 at 3.01 and 2 at 3.05 Å) [octahedron]", "Se": "6 Sn (4 at 3.01 and 2 at 3.05 Å) [SeSn₆ octahedron]"}, "lowest_mixture_of_other_formulas": [{"formula": "SnSe", "space_group": "Pnma", "share_of_atoms": 0.5, "formation_energy_eV_per_atom": -0.478, "structure_is_from": "the Materials Project"}, {"formula": "SnSb", "space_group": "C2/m", "share_of_atoms": 0.5, "formation_energy_eV_per_atom": -0.014, "structure_is_by_analogy": true}], "energy_above_that_mixture_meV_per_atom": 46}, "structure": {"cell": {"a": 4.25, "c": 6.096}, "sites": [["Sn", "1a", 0, 0, 0], ["Sn", "1d", 0.5, 0.5, 0.5], ["Sb", "1b", 0, 0, 0.5], ["Se", "1c", 0.5, 0.5, 0]], "relaxed_in": "r²SCAN+rVV10", "before_relaxation": {"source": "a calculated one from the Open Quantum Materials Database", "space_group": "P4/mmm", "cell": {"a": 4.311, "c": 6.124}, "sites": [["Sn", "1a", 0, 0, 0], ["Sn", "1d", 0.5, 0.5, 0.5], ["Sb", "1b", 0, 0, 0.5], ["Se", "1c", 0.5, 0.5, 0]]}}, "notes_on_the_results": {"notes": ["Through its 4 Se, Sn1 shares edges with 4 Sn, and corners with 12 Sn (Sn–Se–Sn 90 to 180°). Through its 2 Se, Sn2 shares corners with 10 Sn (Sn–Se–Sn 90 to 180°). That count leaves out Sb.", "No lower state came from starting with parallel or opposed spins. The first, coarse run had moments, which died in the relaxation."], "on_the_method": {"known_error": "On compounds with a large volume per atom in our tests, it missed measured formation enthalpies by 0.06 eV per atom and volumes by 1.7% on average. Its competing phases and elements may have used any of our builds. Put on one zero, their energies agreed within 0.13 meV per atom in nine of ten, but about one magnetic run in fifty ended in another state."}}, "run_times": {"relaxation_and_ground_state": ["The learned potential PET-MAD, first guess at the structure, which DFT may not use (4 atoms): 11 s on 4 vCPUs (AMD EPYC).", "r²SCAN+rVV10 single point, 9 runs: from 5 s (4 atoms, 256 k-points, light settings) to 18 s (8 atoms, 128 k-points, spin-polarised, light settings) on 4 vCPUs (Intel Xeon), summing to 1.7 min.", "r²SCAN+rVV10 relaxation, 3 runs (4 atoms, 4 steps): from 8 s (360 k-points, spin-polarised) to 14 s (1,936 k-points) on 16 vCPUs (Intel Xeon), summing to 31 s.", "r²SCAN+rVV10 single point with band energies (4 atoms, 392 k-points, bands at 193 k-points): 16 s on 4 vCPUs (Intel Xeon).", "r²SCAN+rVV10 single point with density of states (4 atoms, 1,372 k-points): 26 s on 4 vCPUs (Intel Xeon).", "r²SCAN+rVV10+SOC single point with density of states (4 atoms, 1,372 k-points): 23 s on 16 vCPUs (Intel Xeon).", "Together these used 25 vCPU-minutes."]}}